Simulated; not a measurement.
{"subject": "Segregation of Ta to the coincidence interface of Ru(0001) with Ti(0001)", "series": ["Guests at the coincidence interface of Ru(0001) with Ti(0001), in which the guest changes", "Ta at the interfaces of Ru (hcp), in which the other material or the faces that meet changes"], "method": "Plane-wave PAW r²SCAN, at a cutoff of 450 eV, with no spin–orbit coupling, zero-point energy or entropy. The periodic cell has 148 sites and one guest for every 1.01 nm² of the interface, 10.8 Å from its images. Its size is fixed, and its second interface, whose atoms are held, is 12.8 Å away across the Ru. The learned potential PET-MAD proposed forms at the interface from 27 starts. r²SCAN relaxed 7 of those forms, mostly the likeliest to be lowest. The perfect crystal, in a cell of 96 sites, was searched likewise. The starts had the guest both on sites and in holes, and an atom that it replaces goes to the perfect crystal. A guest beside a vacancy wasn't tried, and a large one may lie lower there. Nor was it tried on the sites of the Ti or inside that, where it may lie lower. Relaxations ran to 0.015 eV/Å, looser than the program's default, on 4 k-points with a Gaussian smearing of 0.25 eV. Each energy is a single point on 25 k-points, at a smearing of 0.15 eV, with a search for lower electronic states, extrapolated to no smearing. In those the program solves a few k-points and interpolates to the rest, which isn't its default, and the search's trials take a coarser mesh. The other cells' meshes are about as dense. The other methods are such single points on r²SCAN's lowest structures, scaled to their own volume of Ru: PBEsol (360 eV, lengths × 0.9954) and RPBE (360 eV, lengths × 1.0116). Neighbours are an element's atoms up to 1.25 times as far as its nearest. A Bader charge is left out where the program warned that the basins are ill-defined. A segregation energy is a form's energy less that of the guest's lowest form in the perfect crystal, so a negative one means that the interface binds it. Whether the guest would dissolve or precipitate isn't tested.", "known_errors": "In our tests on 6 cases at interfaces, twice the area moved the lowest segregation energy by 0.04 eV on average (8% of the mean size, and at most 0.11 eV), and the change in the work of separation by 0.07 eV on average (8% of the mean size, and at most 0.18 eV). Harder searches on other potentials found a form over 0.05 eV lower, in the bulk or at the interface, in none of 20 random cases, and on the faces in 4 of 20. None of those tests had a compound wire or SiO2. ", "lab_check": "Too few measurements could be compared to pass or fail our segregation energies at interfaces. Against the only one, a loosely measured enthalpy at Al's interface with Al₂O₃, r²SCAN bound the guest too weakly, by 57% of the measured size.", "clean_interface": {"method": "r²SCAN", "surface_cells_of_wire_and_partner": [16, 13], "angle_between_their_shortest_lattice_vectors_deg": 13.9, "wire_strain_percent": 0, "partner_principal_strains_percent": [2.2, 2.2], "wire_thickness_A": 12.8, "partner_thickness_A": 9.0, "wire_atoms_in_a_full_layer": 16, "wire_atoms_added_at_the_interface": 0, "wires_outer_layers": [{"atoms": 16, "spacing_from_the_partners_first_layer_A": 2.14}], "pairs_across_the_interface": {"Ru-Ti": {"shortest_A": 2.32, "within_3.67_A": {"pairs_per_nm2": 53.3, "mean_A": 2.91}}}, "work_of_separation_J_m2": 5.01, "work_of_parting_one_layer_within_the_wire_J_m2": 4.37, "found_by": "learned potentials' searches over translations and the number of the wire's atoms, with the lowest forms relaxed in r²SCAN. The orientation and termination were chosen, and the interface was kept sharp."}, "in_the_perfect_crystal": [{"form": "in place of Ru", "r²SCAN": {"site_without_the_guest": {"neighbours": "12 Ru at a mean 2.67 Å", "Voronoi_volume_A3": 13.5}, "guest_to_neighbours_A": {"Ru": [2.68, 2.68, 2.68, 2.68, 2.68, 2.68, 2.74, 2.74, 2.74, 2.74, 2.74, 2.74]}, "guest_Voronoi_volume_A3": 14.0, "largest_move_of_the_host_A": 0.03, "guest_Bader_charge_e": 1.4, "guest_Hirshfeld_moment_muB": 0.0}, "PBEsol": {"guest_Hirshfeld_moment_muB": 0.0}, "RPBE": {"guest_Hirshfeld_moment_muB": 0.0}}], "at_the_interface": [{"form": "in place of Ru, 3.2 Å from the plane", "such_places_per_nm2": 2.96, "r²SCAN": {"site_without_the_guest": {"neighbours": "12 Ru at a mean 2.68 Å", "Voronoi_volume_A3": 13.6}, "guest_to_neighbours_A": {"Ru": [2.66, 2.71, 2.71, 2.71, 2.72, 2.72, 2.73, 2.73, 2.73, 2.74, 2.74, 2.74]}, "guest_Voronoi_volume_A3": 14.2, "largest_move_of_the_host_A": 0.1, "guest_Bader_charge_e": 1.41, "guest_Hirshfeld_moment_muB": 0.0, "segregation_energy_eV": -0.25}, "PBEsol": {"guest_Hirshfeld_moment_muB": 0.0}, "RPBE": {"guest_Hirshfeld_moment_muB": 0.0}}, {"form": "in place of Ru, 3.2 Å from the plane", "such_places_per_nm2": 2.96, "r²SCAN": {"site_without_the_guest": {"neighbours": "12 Ru at a mean 2.68 Å", "Voronoi_volume_A3": 13.5}, "guest_to_neighbours_A": {"Ru": [2.66, 2.66, 2.71, 2.72, 2.72, 2.72, 2.72, 2.73, 2.73, 2.73, 2.74, 2.74]}, "guest_Voronoi_volume_A3": 14.1, "largest_move_of_the_host_A": 0.09, "guest_Hirshfeld_moment_muB": 0.0, "segregation_energy_eV": -0.23}}, {"form": "in place of Ru, 3.2 Å from the plane", "such_places_per_nm2": 2.96, "r²SCAN": {"site_without_the_guest": {"neighbours": "12 Ru at a mean 2.67 Å", "Voronoi_volume_A3": 13.5}, "guest_to_neighbours_A": {"Ru": [2.63, 2.7, 2.7, 2.71, 2.71, 2.72, 2.72, 2.73, 2.73, 2.74, 2.74, 2.75]}, "guest_Voronoi_volume_A3": 14.1, "largest_move_of_the_host_A": 0.14, "guest_Bader_charge_e": 1.41, "guest_Hirshfeld_moment_muB": 0.0, "segregation_energy_eV": -0.19}}, {"form": "in place of Ru, 3.2 Å from the plane", "such_places_per_nm2": 2.96, "r²SCAN": {"site_without_the_guest": {"neighbours": "12 Ru at a mean 2.67 Å", "Voronoi_volume_A3": 13.5}, "guest_to_neighbours_A": {"Ru": [2.6, 2.68, 2.69, 2.7, 2.7, 2.72, 2.73, 2.73, 2.73, 2.74, 2.76, 2.76]}, "guest_Voronoi_volume_A3": 14.1, "largest_move_of_the_host_A": 0.13, "guest_Bader_charge_e": 1.4, "guest_Hirshfeld_moment_muB": 0.0, "segregation_energy_eV": -0.13}}, {"form": "in place of Ru, 3.2 Å from the plane", "such_places_per_nm2": 2.96, "r²SCAN": {"site_without_the_guest": {"neighbours": "12 Ru at a mean 2.67 Å", "Voronoi_volume_A3": 13.5}, "guest_to_neighbours_A": {"Ru": [2.68, 2.69, 2.71, 2.71, 2.72, 2.72, 2.72, 2.73, 2.73, 2.73, 2.74, 2.75]}, "guest_Voronoi_volume_A3": 14.2, "largest_move_of_the_host_A": 0.12, "guest_Hirshfeld_moment_muB": 0.0, "segregation_energy_eV": -0.11}}, {"form": "in place of Ru, 3.3 Å from the plane (the tightest site)", "such_places_per_nm2": 0.99, "r²SCAN": {"site_without_the_guest": {"neighbours": "12 Ru at a mean 2.66 Å", "Voronoi_volume_A3": 13.4}, "guest_to_neighbours_A": {"Ru": [2.65, 2.65, 2.65, 2.68, 2.68, 2.68, 2.72, 2.72, 2.72, 2.75, 2.75, 2.75]}, "guest_Voronoi_volume_A3": 13.9, "largest_move_of_the_host_A": 0.06, "guest_Bader_charge_e": 1.4, "guest_Hirshfeld_moment_muB": 0.0, "segregation_energy_eV": 0.02}}, {"form": "in place of Ru, 1.1 Å from the plane (the roomiest site)", "such_places_per_nm2": 2.96, "r²SCAN": {"site_without_the_guest": {"neighbours": "1 Ti at a mean 2.32 Å and 9 Ru at a mean 2.68 Å", "Voronoi_volume_A3": 14.0}, "guest_to_neighbours_A": {"Ru": [2.55, 2.65, 2.67, 2.7, 2.7, 2.74, 2.74, 2.77, 2.85], "Ti": [2.6]}, "guest_Voronoi_volume_A3": 15.0, "largest_move_of_the_host_A": 0.26, "guest_Hirshfeld_moment_muB": 0.0, "segregation_energy_eV": 0.49}}], "lowest_form": {"segregation_energy_eV": {"r²SCAN": -0.25, "PBEsol": -0.27, "RPBE": -0.22}, "agreement": "The methods agree on the sign. In r²SCAN, PBEsol and RPBE the interface binds the guest. They span 0.05 eV, or 19% of the largest."}, "cohesion": {"method": "The cell is parted between its two materials by 13 Å of vacuum, with a dipole correction, and relaxed. The change in the work of separation is the guest's energy on the faces less that in its lowest form at the interface (Rice and Wang's measure), so a positive one strengthens it and a negative one embrittles it. This is ideal brittle parting, with no plasticity, and it matters only as far as the guest gathers there. r²SCAN relaxed 4 of the potential's forms on the faces. The two materials stay joined at the cell's second interface.", "lab_check": "This sort missed its lab check, of the sign of a guest's effect on adhesion. With the guest in the lowest form that counted on either face, r²SCAN (in some cases r²SCAN+rVV10) had the right sign in 12 of 13 cases where it lowers a measured adhesion, and in 6 of 11 where it raises one (3 of 11 before we found values on oxides' faces unsound, and stopped counting them). With the guest kept on the wire's face those were 9 of 13 and 9 of 11. Most of the measurements are loose, and a bare face can be far more reactive than a real one.", "doubts": ["Some of these results are doubtful; see the notes after them."], "with_the_guest_on_the_face_of_the_wire": {"form": "in place of Ru, 2.0 Å beneath the outermost plane of the face of Ru", "r²SCAN": {"site_without_the_guest": {"neighbours": "12 Ru at a mean 2.66 Å", "Voronoi_volume_A3": 13.3}, "guest_to_neighbours_A": {"Ru": [2.59, 2.59, 2.59, 2.72, 2.72, 2.73, 2.73, 2.73, 2.73, 2.73, 2.73, 2.73]}, "guest_Voronoi_volume_A3": 13.8, "largest_move_of_the_host_A": 0.06, "guest_Bader_charge_e": 1.46, "guest_Hirshfeld_moment_muB": 0.0, "change_in_work_function_eV": -0.07, "segregation_energy_eV": -0.56}, "PBEsol": {"guest_Hirshfeld_moment_muB": 0.0}, "RPBE": {"guest_Hirshfeld_moment_muB": 0.0}, "change_in_work_of_separation_eV_per_guest": {"r²SCAN": -0.32, "PBEsol": -0.23, "RPBE": -0.28}, "at_this_coverage": {"r²SCAN": {"J_m2": -0.05, "percent_of_the_clean_work": -1.0}}, "agreement": "The methods agree on the sign. In r²SCAN, PBEsol and RPBE it lowers the work of separation of the interface. They span 0.09 eV, or 28% of the largest."}, "with_the_guest_on_the_face_of_the_other_material": {"form": "added, 1.7 Å beyond the outermost plane of the face of Ti", "r²SCAN": {"guest_to_neighbours_A": {"Ti": [2.5, 2.53, 2.87, 3.01]}, "largest_move_of_the_host_A": 0.31, "guest_Hirshfeld_moment_muB": 1.41, "change_in_work_function_eV": -0.18, "segregation_energy_eV": 2.95}, "PBEsol": {"guest_Hirshfeld_moment_muB": 0.95}, "RPBE": {"guest_Hirshfeld_moment_muB": 1.24}, "change_in_work_of_separation_eV_per_guest": {"r²SCAN": 3.19, "PBEsol": 3.04}, "at_this_coverage": {"r²SCAN": {"J_m2": 0.5, "percent_of_the_clean_work": 10.1}}}, "notes_on_the_results": {"doubts": ["In r²SCAN, PBEsol and RPBE, on the faces, the cell without the guest is magnetic, and the guest can change its moments.", "The clean Ru parts more easily within itself, so this isn't where the joint would break, and its own atoms may also gain by staying on the other face."]}}, "structure": {"about": "The lowest form at the interface, relaxed in r²SCAN, in Å, from the guest outwards. The interface is normal to z.", "cell": [[10.817, 0.0, 0.0], [-5.408, 9.368, 0.0], [-5.408, 3.123, 21.861]], "atoms": "Ta 0.00 0.00 0.00; Ru 0.03 -1.55 2.16; Ru 1.42 0.78 2.17; Ru -1.36 0.75 -2.22; Ru 1.36 2.34 -0.09; Ru -1.38 2.34 -0.11; Ru 1.37 0.76 -2.23; Ru -1.46 0.79 2.16; Ru -1.35 -2.37 -0.08; Ru 0.00 -1.59 -2.22; Ru 1.38 -2.36 -0.12; Ru -2.74 -0.03 -0.07; Ru 2.74 -0.04 -0.09; Ru -0.03 3.02 2.06; Ru -2.70 -1.59 2.05; Ru 0.01 3.08 -2.21; Ru 2.77 -1.58 2.08; Ru -2.69 -1.59 -2.21; Ru 2.71 -1.58 -2.21; Ti -0.13 0.73 4.19; Ru 0.01 -0.03 -4.34; Ru 1.44 -3.86 1.99; Ru 2.71 3.08 2.07; Ru -1.29 -3.88 2.09; Ru 4.06 0.78 2.07; Ru 0.03 4.64 -0.12; Ru -2.81 3.12 2.00; Ru 2.71 3.09 -2.21; Ru -2.70 3.09 -2.23; Ru 4.06 2.32 -0.10; Ru -4.07 2.31 -0.12; Ru -4.06 0.74 -2.21; Ru 4.06 0.75 -2.21; Ru -4.13 0.77 2.08; Ru 0.01 -4.69 -0.12; Ru -1.35 -3.93 -2.21; Ru 1.35 -3.92 -2.23; Ru 4.07 -2.38 -0.11; Ti 1.80 -1.39 4.25; Ti -1.11 -2.12 4.23; Ru -2.70 -0.03 -4.35; Ru -1.34 2.33 -4.37; Ru 1.35 2.32 -4.38; Ru -1.35 -2.38 -4.36; Ru 2.71 -0.03 -4.37; Ru 1.36 -2.38 -4.38; Ti -3.07 0.06 4.22; Ti 2.70 1.54 4.27; Ru -2.70 4.66 -0.14; Ru 5.41 -0.05 -0.08; Ti -2.13 2.93 4.22; Ti 0.63 3.80 4.20; Ru 5.42 -1.67 2.09; Ru 5.42 -1.59 -2.20; Ru 4.07 -3.93 -2.23; Ru 4.09 -4.03 1.99; Ti 4.79 -0.54 4.18; Ti -3.97 -2.72 4.19; Ru -4.05 2.32 -4.37; Ru 4.06 2.31 -4.36; Ru 4.05 -2.37 -4.36; Ru 0.01 -4.73 -4.36; Ru -5.41 3.09 -2.21; Ru -5.44 3.15 2.05; Ru -1.32 0.76 -6.45; Ti 3.91 -3.34 4.21; Ru -0.01 -1.61 -6.46; Ru 1.35 0.75 -6.48; Ti -1.45 -0.39 6.50; Ti 1.47 0.32 6.55; Ru 5.41 -0.02 -4.36; Ru 2.71 -4.71 -4.36; Ti -5.11 2.20 4.21; Ti -0.59 2.47 6.52; Ti 0.62 -2.57 6.50; Ru -2.70 -1.59 -6.43; Ru 6.78 -2.38 -0.08; Ru 0.01 3.11 -6.48; Ru 2.68 -1.59 -6.48; Ti -3.53 1.78 6.50; Ti 2.26 3.22 6.53; Ti -2.31 -3.28 6.50; Ti 3.56 -1.78 6.52; Ru -4.03 0.75 -6.46; Ru 2.71 3.10 -6.48; Ru -2.69 3.09 -6.49; Ru 4.06 0.75 -6.48; Ru -1.35 -3.96 -6.45; Ru 1.34 -3.95 -6.49; Ti -4.38 -1.10 6.49; Ti -4.51 5.03 4.20; Ru 6.78 -3.93 -2.21; Ru 6.80 -3.99 2.07; Ru 6.75 -2.37 -4.34; Ru 5.41 -4.71 -4.37; Ti -2.72 4.67 6.46; Ti 0.19 5.38 6.48; Ru 5.39 -1.58 -6.45; Ru 4.05 -3.92 -6.49; Ru 0.04 -0.09 -8.62; Ti -0.19 0.81 8.81; Ru -2.60 -0.06 -8.56; Ru -5.39 3.08 -6.49; Ru -1.43 -2.45 -8.56; Ru -1.29 2.31 -8.65; Ru 1.37 2.29 -8.64; Ru 2.71 0.00 -8.64; Ru 1.30 -2.42 -8.66; Ti 1.86 -1.40 8.79; Ti -1.04 -2.08 8.81; Ti -6.44 1.07 6.53; Ru -8.08 4.66 -0.09; Ti -3.11 0.10 8.81; Ti 2.71 1.54 8.84; Ti -5.67 3.93 6.50; Ti -2.26 2.97 8.76; Ti -7.37 4.38 4.18; Ti 0.59 3.73 8.79; Ru -3.99 2.29 -8.66; Ru 4.03 2.30 -8.64; Ru 4.03 -2.31 -8.65; Ru -0.04 -4.77 -8.65; Ti -3.97 -2.79 8.81; Ru 6.75 -3.91 -6.46; Ru 2.70 -4.71 -8.61; Ru 5.44 0.04 -8.62; Ru 8.11 -4.72 -4.36; Ti -5.16 2.27 8.79; Ti -1.46 5.88 8.77; Ti -6.04 -0.61 8.81; Ti -0.30 0.87 -10.77; Ti -0.91 -1.95 -10.77; Ti 1.96 -1.31 -10.75; Ti -4.39 5.11 8.77; Ru 6.73 -2.27 -8.56; Ru 5.39 -4.64 -8.66; Ti -3.29 0.14 -10.77; Ti 2.70 1.53 -10.83; Ti -2.36 3.00 -10.76; Ti 1.10 -4.19 -10.76; Ti 4.78 -0.74 -10.77; Ti 3.96 -3.58 -10.76; Ti -7.29 4.41 8.81; Ti 5.54 2.31 -10.75; Ru 8.04 -4.72 -8.62; Ti 6.91 -2.97 -10.77; Ti 6.02 -5.77 -10.75; Ti 9.04 -4.90 -10.77"}, "run_times": ["relaxations with the learned potential PET-MAD, which propose the guest's sites, 3 runs (96 to 148 atoms): 152 to 241 s each on 16 vCPUs (AMD EPYC).", "r²SCAN relaxation, 13 runs (96 to 148 atoms): 79 to 656 s each on 8 vCPUs (AMD EPYC).", "r²SCAN single point, with a search for lower electronic states, in the DFT code, 2 runs (96 atoms): 659 to 825 s each on 8 vCPUs (AMD EPYC).", "PBEsol stresses of the perfect crystal, for its lattice, in the DFT code (2 atoms): 13 s on 16 vCPUs (AMD EPYC).", "PBEsol single point, with a search for lower electronic states, in the DFT code, 2 runs (96 atoms): 295 to 528 s each on 8 vCPUs (AMD EPYC).", "RPBE stresses of the perfect crystal, for its lattice, in the DFT code (2 atoms): 13 s on 16 vCPUs (AMD EPYC).", "RPBE single point, with a search for lower electronic states, in the DFT code, 2 runs (96 atoms): 255 to 564 s each on 8 vCPUs (AMD EPYC).", "r²SCAN single point, with a search for lower electronic states, in the DFT code, 8 runs (148 atoms): 1,128 to 2,244 s each on 16 vCPUs (AMD EPYC, Intel Xeon).", "PBEsol single point, with a search for lower electronic states, in the DFT code, 2 runs (148 atoms): 592 to 884 s each on 16 vCPUs (AMD EPYC, Intel Xeon).", "RPBE single point, with a search for lower electronic states, in the DFT code, 2 runs (148 atoms): 777 to 2,495 s each on 16 vCPUs (AMD EPYC, Intel Xeon).", "r²SCAN relaxation (148 atoms): 23 s on one H200.", "r²SCAN relaxation, in which at least one calculation stopped for want of memory, 3 runs: 1,106 to 2,202 s each on 16 vCPUs (AMD EPYC, Intel Xeon).", "r²SCAN relaxation, 6 runs (148 to 149 atoms): 24 to 69 s each on one H100.", "r²SCAN single point, with a search for lower electronic states, in the DFT code (148 atoms): 45 s on one H200.", "r²SCAN single point, with a search for lower electronic states, in the DFT code, 4 runs (148 to 149 atoms): 50 to 264 s each on one H100.", "PBEsol single point, with a search for lower electronic states, in the DFT code, 2 runs (148 to 149 atoms): 36 to 44 s each on one H100.", "PBEsol single point, with a search for lower electronic states, in the DFT code (148 atoms): 1,338 s on 32 vCPUs (Intel Xeon).", "RPBE single point, with a search for lower electronic states, in the DFT code, 2 runs (148 to 149 atoms): 33 to 34 s each on one H100.", "RPBE single point, with a search for lower electronic states, in the DFT code (148 atoms): 886 s on 32 vCPUs (Intel Xeon)."]}